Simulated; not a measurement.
{"formula": "MnPt3Se8", "space_group": "R-3m", "property": "phonon spectrum", "method": {"name": "harmonic phonons by finite displacements in r²SCAN+rVV10", "program": "The DFT code for the forces and phonopy 4.13 for the interpolation, with our own scripts for the force constants and sums", "known_error": "In our tests of r²SCAN on magnetic insulators, mostly with a U, the highest optical frequency at Γ, without any longitudinal shift, was typically 1% from the measured one and at worst 35% (17 crystals), and the entropy, which lacks the spins' part, up to 22% too low (4)."}, "notes": ["The force constants are from frozen waves at 6 distinct wavevectors, on a superlattice that is at least 14 Å across. The softest waves were calculated again with more k-points.", "Its magnetic state has less symmetry than its space group, as has any distortion that comes with it, which can split modes, and where it makes two kinds of one named point, the softer is listed.", "The band gap in r²SCAN+rVV10 is too small for Born charges, so the LO–TO splitting is left out near Γ, and the top of each band of modes may be too low. So may the highest frequency, and any gap between the bands may be too wide or not be real.", "The sums over the modes are given whether or not the crystal survives to each temperature, and leave out anharmonicity, thermal expansion and the spins' part.", "An instability between the calculated wavevectors could be missed, as could a weak one to a uniform strain.", "The Debye temperature is that of a Debye spectrum with the same mean frequency, and can lie far from the usual one, which rests on the sound waves.", "Wavevectors q are in the reciprocal axes of the conventional cell.", "The values leave out spin–orbit coupling.", "The remaining notes are on the crystal's structure and ground state.", "r²SCAN+rVV10 can choose the wrong magnetic order, or give one to a crystal that really has none."], "caution": "Some of these results are doubtful; see the notes after them.", "structure": {"cell": {"a": 7.307, "c": 17.502}, "sites": [["Mn", "3a", 0, 0, 0], ["Pt", "9e", 0.5, 0, 0], ["Se", "6c", 0, 0, 0.2569], ["Se", "18h", 0.1659, 0.8341, 0.0774]], "relaxed_in": "r²SCAN+rVV10", "starting_structure": "a calculated one from the Alexandria database"}, "values": {"has_imaginary_modes": false, "highest_frequency_cm-1": 275, "optical_frequencies_at_gamma_cm-1": [71, 79, 79, 94, 105, 105, 138, 138, 143, 145, 164, 168, 169, 171, 171, 174, 175, 176, 207, 207, 208, 209, 210, 210, 210, 218, 218, 225, 225, 225, 255, 255, 274], "frequencies_at_zone_boundary_cm-1": {"q = (0, 0, 3/2)": [18, 18, 38, 66, 86, 86, 101, 101, 103, 133, 134, 145, 146, 162, 168, 170, 172, 173, 176, 176, 176, 204, 204, 204, 206, 207, 208, 208, 218, 218, 227, 227, 228, 253, 254, 275], "q = (1/2, 0, 1/2)": [44, 46, 59, 60, 72, 74, 93, 101, 110, 114, 118, 137, 157, 167, 175, 177, 178, 180, 184, 190, 193, 199, 201, 203, 205, 207, 209, 211, 214, 215, 220, 221, 225, 250, 257, 267], "q = (0, 1/2, 1)": [45, 46, 61, 62, 76, 79, 91, 96, 110, 113, 115, 139, 155, 168, 172, 175, 177, 179, 186, 193, 196, 200, 201, 203, 203, 206, 210, 210, 211, 214, 215, 218, 221, 251, 253, 265]}, "dispersion_cm-1": {"(ζ, 0, 0)": {"ζ = 0": [0, 0, 0, 71, 79, 79, 94, 105, 105, 138, 138, 143, 145, 164, 168, 169, 171, 171, 174, 175, 176, 207, 207, 208, 209, 210, 210, 210, 218, 218, 225, 225, 225, 255, 255, 274], "ζ = 3/4*": [30, 33, 55, 74, 75, 79, 87, 100, 109, 125, 126, 146, 151, 161, 172, 174, 176, 176, 178, 181, 184, 202, 203, 204, 208, 208, 209, 213, 215, 217, 221, 223, 225, 253, 257, 272], "ζ = 3/2": [45, 46, 61, 62, 76, 79, 91, 95, 110, 113, 116, 140, 155, 171, 173, 175, 177, 179, 186, 193, 196, 201, 201, 203, 203, 206, 210, 211, 211, 214, 215, 218, 221, 253, 257, 268]}, "(ζ, ζ, 0)": {"ζ = 0": [0, 0, 0, 71, 79, 79, 94, 105, 105, 138, 138, 143, 145, 164, 168, 169, 171, 171, 174, 175, 176, 207, 207, 208, 209, 210, 210, 210, 218, 218, 225, 225, 225, 255, 255, 274], "ζ = 1/3*": [46, 46, 53, 78, 79, 81, 88, 94, 101, 104, 130, 131, 162, 165, 173, 177, 178, 186, 186, 189, 190, 202, 203, 205, 206, 207, 209, 210, 212, 215, 217, 219, 220, 254, 257, 266], "ζ = 1/2": [45, 46, 61, 62, 76, 79, 91, 95, 110, 113, 116, 140, 155, 171, 173, 175, 177, 179, 186, 193, 196, 201, 201, 203, 203, 206, 210, 211, 211, 214, 215, 218, 221, 253, 257, 268]}, "(0, 0, ζ)": {"ζ = 0": [0, 0, 0, 71, 79, 79, 94, 105, 105, 138, 138, 143, 145, 164, 168, 169, 171, 171, 174, 175, 176, 207, 207, 208, 209, 210, 210, 210, 218, 218, 225, 225, 225, 255, 255, 274], "ζ = 3/4*": [12, 13, 27, 69, 82, 82, 98, 103, 103, 135, 136, 144, 145, 162, 168, 169, 172, 172, 175, 175, 176, 205, 206, 206, 207, 208, 209, 209, 218, 218, 226, 226, 226, 254, 254, 275], "ζ = 3/2": [18, 18, 38, 66, 86, 86, 101, 101, 103, 133, 134, 145, 146, 162, 168, 170, 172, 173, 176, 176, 176, 204, 204, 204, 206, 207, 208, 208, 218, 218, 227, 227, 228, 253, 254, 275]}}, "density_of_states": {"bin_width_cm-1": 20, "percent_of_modes": [1, 3, 4, 8, 6, 6, 5, 5, 14, 8, 28, 5, 5, 3]}, "mean_frequency_cm-1": 164, "mean_frequency_by_element_cm-1": {"Mn": 216, "Pt": 144, "Se": 166}, "debye_temperature_of_the_mean_frequency_K": 315, "widest_gap_cm-1": 22, "branch_groups": [{"branches": 33, "range_cm-1": [0, 228], "kinetic_energy_percent": {"Se": 70, "Pt": 27}}, {"branches": 3, "range_cm-1": [250, 275], "kinetic_energy_percent": {"Mn": 72, "Se": 26}}], "zero_point_energy_meV_per_atom": 30.6, "vibrational_free_energy_meV_per_atom": {"50 K": 30, "100 K": 26, "200 K": 6, "298 K": -24, "600 K": -161, "1000 K": -401}, "vibrational_entropy_J_per_K_mol_atoms": {"50 K": 4.0, "100 K": 11.8, "200 K": 25.2, "298 K": 34.3, "600 K": 51.2, "1000 K": 63.8}, "isochoric_heat_capacity_J_per_K_mol_atoms": {"50 K": 7.0, "100 K": 15.8, "200 K": 21.9, "298 K": 23.5, "600 K": 24.6, "1000 K": 24.8}, "isochoric_specific_heat_at_298_K_J_per_g_K": 0.222, "mean_on_site_force_constant_N_per_m": {"Mn": 169, "Pt": 293, "Se": 142}, "rms_displacement_along_one_axis_at_298_K_Å": null, "rms_displacement_along_one_axis_at_0_K_Å": null, "rms_displacement_by_axis_at_298_K_Å": null}, "ground_state": {"method": "r²SCAN+rVV10", "program": "dft", "energy_above_hull_meV_per_atom": 28, "magnetic_order": "antiferromagnetic"}, "notes_on_the_results": {"notes": ["With so small a gap the electrons are smeared by 0.15 eV, as a metal's are, which can put some of them across it.", "No mode is imaginary at the wavevectors that were calculated. Between them the interpolation dips to 4i cm⁻¹ in a few modes, which is probably its own error.", "The zone's boundary is listed only where a wave doubles the cell. The softest mode there has 49% of its kinetic energy on Se and 47% on Pt, and moves the atoms mostly perpendicular to c.", "The displacements are unsettled and may be far off, and the sums at 50 to 200 K are less sure than the rest, since they rest on the longest waves, which the interpolation makes too soft.", "The forces are those of its calculated antiferromagnetic order at 0 K.", "The dispersion's lines are in the reciprocal axes of the conventional cell, and run from Γ up to the wave that doubles the primitive cell. A point with * is interpolated, which is least sure for the lowest branches, and can make a real mode imaginary. The moments make some equivalent directions unlike. Each line is only one of those, and its indices don't say which. Here the interpolation may well make the lowest modes too soft. Without the LO–TO splitting, its longitudinal modes may be too low at ζ = 0, and any interpolated point is less sure.", "The remaining notes are on the crystal's structure and ground state.", "Calculated moments can open a gap as narrow as this crystal's in one that is really a metal, as r²SCAN's do in TaSe₂, though a real gap may also be wider."]}, "run_times": {"this_property": ["r²SCAN+rVV10 single point, 116 runs (spin-polarised): from 64 s (24 atoms, 108 k-points) to 13 min (48 atoms, 128 k-points) on 16 vCPUs (AMD EPYC), summing to 9.1 h.", "phonopy, phonon spectrum and thermal properties from given force constants (12 atoms): 2 s on 4 vCPUs (AMD EPYC).", "phonopy, phonon density of states from given force constants (12 atoms): 1 s on 4 vCPUs (AMD EPYC).", "phonopy, phonon dispersion from given force constants (12 atoms): 2 s on 4 vCPUs (AMD EPYC).", "Together these used 145 vCPU-hours."]}}